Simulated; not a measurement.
{"formula": "InGa2N3", "space_group": "Cc", "property": "spin–orbit splittings at the band edges", "method": {"name": "r²SCAN with spin–orbit coupling", "program": "dft", "known_error": "In our tests on 11 semiconductors with no atom heavier than tellurium, r²SCAN's split-off energies were typically 5% under the measured ones (in Carrier and Wei, arXiv:cond-mat/0403409), while its gaps are usually too narrow, and its spin splittings have had only one test against measurement (Sakano et al., arXiv:1205.3005)."}, "notes": ["The bands, and so the gap, were made self-consistent with spin–orbit coupling, with no atom moved.", "The remaining notes are on the crystal's structure and ground state.", "The gap in r²SCAN is typically 20 to 30% too narrow, by our tests."], "values": {"r²SCAN_gap_without_the_coupling_eV": 1.16, "r²SCAN_gap_with_the_coupling_eV": 1.16, "valence_top_at": "Γ", "conduction_bottom_at": "Γ", "valence_spin_splitting_meV": 0, "valence_spin_splitting_coefficient_α_eV_Å": 0.08, "conduction_spin_splitting_meV": 0, "conduction_spin_splitting_coefficient_α_eV_Å": "under 0.05"}, "structure": {"cell": {"a": 5.701, "b": 9.916, "c": 5.679, "beta": 109.04}, "sites": [["In", "4a", 0, 0.0869, 0], ["Ga", "4a", 0.0009, 0.4173, 0.9982], ["Ga", "4a", 0.4985, 0.2455, 0.9978], ["N", "4a", 0.359, 0.4033, 0.1035], ["N", "4a", 0.3635, 0.2354, 0.6303], ["N", "4a", 0.3991, 0.0815, 0.1325]], "relaxed_in": "r²SCAN", "starting_structure": "a calculated one from the Alexandria database"}, "ground_state": {"method": "r²SCAN", "program": "dft", "energy_above_hull_meV_per_atom": 37, "magnetic_order": "none"}, "notes_on_the_results": {"notes": ["Without the coupling, the valence edge at Γ has three levels within 39 meV. With it, the second pair of levels there lies 20 meV lower than the first, and the third 41 meV lower. The closest fit to one threefold level has a split-off energy of 11 meV. That doesn't count as a value, since unrelated levels can fit so small an energy by chance.", "Without the coupling, the conduction edge isn't a threefold level that lies clear of the other bands, so it gets no split-off energy.", "Spins at the valence edge: the band's two branches lie within 1 meV of each other. Near Γ they part by 2αk, with a linear coefficient α of 0.08 eV Å roughly along [1 0 0], under 0.05 along [0 1 0], and next to nothing at right angles to both. The spins circle round the point at right angles to k, in Rashba's pattern. Their component along any one axis makes up at most 81% of their squared length, with each direction of k weighted by its splitting squared. Rashba's pattern makes up 89% of the spins' squared length, with the same weights.", "Spins at the conduction edge: the band's two branches lie within 1 meV of each other. Near Γ they have no splitting that is linear in k, or one with a coefficient under 0.05 eV Å. The fit gives about 0.007, which is too small to be resolved here.", "The remaining notes are on the crystal's structure and ground state.", "Another structure of this formula, one from the Materials Project in space group Cmc2_1, lies 25 meV per atom below the crystal."]}, "run_times": {"this_property": ["r²SCAN+SOC single point with band energies (12 atoms, 4×4×4 k-mesh, with a search for the band edges over many further k-points): 33 s on 16 vCPUs (AMD EPYC)."]}}